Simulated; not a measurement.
{"material": "amorphous Ta₆₀La₂₃Al₁₇ oxide", "family": "optical oxide films and glasses", "design": {"base": "Ta", "second": "Al", "second_percent": 17, "third": "La", "third_percent": 23, "fourth": null, "fourth_percent": 0}, "nominal_atomic_percent": {"Al": 5.48, "La": 7.42, "O": 67.74, "Ta": 19.35}, "method": "One cell of this glass, which learned potentials quenched from the melt and DFT then relaxed. One cell's values scatter about the glass's. Springs kept the hot anions from pairing. So fast a quench leaves more disorder than a real glass has, and the composition may really crystallise or unmix. VASP then calculated the cells in r²SCAN+rVV10 at one k-point, without spin. A cell counts as relaxed if no force is over 0.15 eV/Å. A learned potential proposes how the ions follow a strain or a field, and directions in which it slides are pinned. That can leave one cell's modulus a fifth too high. The moduli are Voigt's averages, an upper bound. Neighbours are counted within 1.32 times the cation's usual distance to its three nearest anions, and their means are over the cations. The mean bond length averages each kind of bond's median. The formation energy is from the elements' crystals and molecules, whose runs had their own cutoff and k-meshes, with no correction. The electrons' responses are plain r²SCAN's. The spectrum is of independent electrons on a finer mesh, with the empty bands raised by HSE06's shift. Tauc's line is fitted where α is 30,000 to 200,000 per cm, and no gap is given where it ends well below the cells' lowest transitions. The index is at 633 nm, from ε∞ in a finite field, with that spectrum's dispersion.", "check_against_measurements": {"summary": "Against measurements on dense films and bulk glasses of oxides and oxynitrides, this method's mean error, and its root-mean-square error in a change, were: density 1% low and 5% (45 cases); Young's modulus 18% low and 21% (29 cases); index 1% high and 3% (34 cases); dielectric constant κ 3% low and 37% (76 cases); Tauc gap 13% low and 23% (31 cases, and 1 with no value). Over amorphous materials of all sorts, they were 1% high and 2% for 50 bond lengths, and 1% high and 13% for 53 coordination numbers. No formation energy or thermal conductivity was compared.", "properties": {"density": {"bar": "met", "least_change_taken_as_resolved": "12%"}, "Young's modulus": {"bar": "missed, with an error in a change of 21% (23% among films), against a bar of 11% and 64% for predicting no change", "least_change_taken_as_resolved": "26%"}, "refractive index": {"bar": "missed, with an error in a change of 4.1% among films, against a bar of 3.5% and 19% for predicting no change", "least_change_taken_as_resolved": "7%"}, "dielectric constant κ": {"bar": "missed, with an error in a change of 37% (45% among films), against a bar of 15% and 90% for predicting no change", "least_change_taken_as_resolved": "57%"}, "Tauc gap": {"bar": "missed, with an error in a change of 23%, against a bar of 9% and 39% for predicting no change", "least_change_taken_as_resolved": "26%"}, "mean bond length": {"bar": "missed, with an error in a change of 2.7% among films, against a bar of 2% and 22% for predicting no change", "least_change_taken_as_resolved": "4%"}, "mean coordination number": {"bar": "missed, with an error in a change of 13% (15% among films), against a bar of 10% and 69% for predicting no change", "least_change_taken_as_resolved": "17%"}}}, "atoms_in_the_cell": {"Al": 6, "La": 7, "O": 67, "Ta": 19}, "density_g_per_cm3": 6.94, "youngs_modulus_gpa": 88.993, "mean_coordination": 5.906, "mean_bond_length_angstrom": 2.107, "formation_energy_ev_per_atom": -3.238, "static_dielectric_constant": 18.509, "refractive_index": 2.02, "tauc_gap_ev": 4.941, "bulk_modulus_gpa": 78.078, "shear_modulus_gpa": 33.966, "electronic_dielectric_constant": 3.941, "hse06_gap_between_levels_at_gamma_ev": 4.623, "failures": [], "structure_from_the_learned_potential": {"cubic_cell_side_angstrom": 11.154, "positions_angstrom": {"Al": [[8.67, 6.331, 10.292], [5.925, 0.688, 4.726], [4.313, 1.545, 7.3], [2.788, 7.388, 2.569], [7.807, 8.823, 8.829], [5.451, 2.939, 9.238]], "La": [[0.427, 8.272, 0.366], [5.004, 8.91, 0.239], [5.375, 4.024, 5.143], [8.886, 6.06, 2.309], [9.562, 1.782, 4.231], [5.826, 5.93, 8.352], [2.262, 3.793, 8.25]], "O": [[6.908, 8.34, 1.915], [6.083, 1.449, 8.108], [9.871, 5.012, 7.166], [11.067, 6.139, 1.329], [9.503, 0.562, 6.475], [7.229, 9.206, 10.478], [7.635, 5.402, 0.316], [4.582, 1.577, 5.432], [1.87, 5.604, 6.798], [6.254, 10.701, 6.05], [9.669, 8.995, 8.893], [8.926, 4.202, 4.327], [4.349, 8.183, 2.415], [1.343, 3.913, 2.013], [4.62, 6.883, 10.319], [1.634, 11.046, 0.686], [6.062, 2.402, 10.95], [9.922, 5.089, 9.942], [8.322, 10.873, 4.012], [6.933, 4.059, 9.372], [0.091, 2.909, 8.348], [0.583, 2.122, 4.958], [10.794, 10.227, 4.377], [1.445, 8.52, 9.472], [3.018, 2.319, 0.507], [2.527, 1.438, 2.974], [3.911, 1.791, 9.203], [4.233, 4.378, 9.77], [3.333, 8.361, 7.33], [5.735, 0.162, 3.116], [4.536, 5.996, 6.299], [7.569, 2.488, 1.746], [3.939, 10.823, 7.403], [8.951, 2.537, 10.132], [10.002, 10.367, 0.249], [1.433, 8.178, 5.523], [6.156, 8.594, 7.914], [0.742, 10.156, 7.275], [7.471, 11.037, 1.2], [4.683, 8.475, 5.054], [4.713, 0.234, 0.56], [8.028, 10.559, 8.092], [8.436, 2.678, 7.479], [7.186, 1.826, 5.298], [1.657, 4.976, 10.471], [6.231, 6.044, 3.561], [3.634, 10.024, 9.916], [2.585, 1.991, 6.851], [7.145, 5.417, 6.259], [7.85, 7.002, 8.936], [5.04, 2.647, 2.546], [2.854, 6.462, 4.044], [9.452, 8.861, 6.172], [9.191, 7.636, 0.205], [9.438, 8.728, 2.47], [1.717, 0.32, 9.309], [10.653, 1.11, 2.292], [9.354, 6.902, 4.536], [2.515, 7.109, 0.85], [0.279, 2.458, 11.056], [3.116, 3.522, 4.286], [2.502, 10.929, 4.946], [3.918, 4.858, 1.517], [1.611, 8.737, 2.736], [4.796, 3.441, 7.448], [7.261, 8.509, 4.611], [9.575, 3.974, 1.242]], "Ta": [[2.885, 6.812, 5.916], [3.43, 5.573, 11.06], [0.18, 4.375, 0.637], [9.002, 9.228, 4.275], [10.01, 10.075, 7.409], [2.36, 1.783, 4.942], [5.887, 7.814, 3.53], [9.654, 3.647, 8.593], [2.26, 9.794, 8.467], [4.999, 9.384, 6.711], [1.349, 9.598, 4.399], [7.742, 3.458, 0.056], [8.341, 9.433, 0.873], [6.041, 1.26, 1.594], [3.14, 0.729, 10.605], [3.13, 3.071, 2.309], [11.151, 0.766, 0.626], [8.872, 5.468, 5.655], [7.608, 1.031, 7.072]]}}, "structure_relaxed_by_dft": {"cubic_cell_side_angstrom": 11.054, "positions_angstrom": {"Al": [[8.57, 6.18, 10.24], [5.789, 0.654, 4.642], [4.294, 1.582, 7.3], [2.749, 7.309, 2.548], [7.734, 8.641, 8.711], [5.518, 2.859, 9.228]], "La": [[0.449, 8.387, 0.381], [4.914, 8.906, 0.272], [5.446, 3.96, 5.082], [8.817, 6.061, 2.344], [9.454, 1.784, 4.104], [5.749, 5.807, 8.227], [1.868, 3.487, 8.414]], "O": [[6.879, 8.201, 1.906], [6.056, 1.339, 8.133], [9.845, 4.912, 7.229], [11.002, 6.203, 1.308], [9.352, 0.53, 6.374], [7.107, 9.041, 10.328], [7.561, 5.264, 0.401], [4.524, 1.572, 5.429], [1.905, 5.377, 6.847], [6.193, 10.59, 5.966], [9.582, 8.831, 8.779], [8.89, 4.17, 4.343], [4.328, 8.061, 2.398], [1.377, 3.983, 2.055], [4.589, 6.926, 10.123], [1.331, 0.111, 0.457], [6.119, 2.386, 10.936], [9.778, 4.871, 9.969], [8.201, 10.783, 3.842], [7.28, 3.804, 9.32], [10.812, 2.557, 8.243], [0.56, 2.122, 4.916], [10.702, 10.211, 4.284], [1.31, 8.565, 9.336], [3.074, 2.427, 0.535], [2.534, 1.494, 2.951], [3.874, 1.849, 9.158], [4.444, 4.351, 9.802], [3.269, 8.272, 7.268], [5.53, 0.065, 3.07], [4.533, 5.997, 6.19], [7.574, 2.368, 1.878], [3.932, 10.729, 7.377], [9.094, 2.145, 10.331], [9.778, 10.317, 0.135], [1.367, 8.025, 5.511], [6.134, 8.412, 7.762], [0.756, 10.097, 7.056], [7.243, 10.872, 1.119], [4.609, 8.431, 4.959], [4.565, 0.298, 0.576], [7.941, 10.384, 7.993], [8.228, 2.649, 7.245], [7.075, 1.778, 5.149], [1.711, 5.058, 10.37], [6.258, 5.919, 3.538], [3.451, 9.989, 9.909], [2.589, 2.063, 6.823], [7.163, 5.414, 6.22], [7.798, 6.818, 8.844], [5.069, 2.676, 2.625], [2.747, 6.35, 4.008], [9.392, 8.77, 6.086], [9.086, 7.539, 0.177], [9.402, 8.659, 2.4], [1.712, 0.485, 9.034], [10.373, 1.315, 1.991], [9.38, 6.845, 4.514], [2.537, 7.154, 0.8], [0.543, 2.677, 10.775], [3.118, 3.557, 4.306], [2.526, 10.848, 4.931], [3.933, 4.948, 1.562], [1.637, 8.711, 2.765], [5.005, 3.432, 7.437], [7.23, 8.406, 4.585], [9.58, 3.928, 1.361]], "Ta": [[2.783, 6.644, 5.894], [3.493, 5.589, 10.934], [0.25, 4.443, 0.656], [8.945, 9.179, 4.195], [9.924, 9.972, 7.341], [2.353, 1.808, 4.904], [5.854, 7.694, 3.509], [9.318, 3.529, 8.501], [2.222, 9.793, 8.333], [4.924, 9.243, 6.64], [1.34, 9.518, 4.448], [7.871, 3.33, 0.227], [8.242, 9.308, 0.799], [5.947, 1.224, 1.611], [2.976, 0.799, 10.561], [3.165, 3.161, 2.328], [10.707, 1.052, 0.28], [8.901, 5.438, 5.67], [7.469, 0.916, 6.934]]}}, "run_times": ["melt and quench on the learned potential PET-MAD-S 1.6 (with VASP's single points, to correct its pressure), 6 runs (99 to 100 atoms): 6,842 to 8,687 s each on 4 vCPUs (AMD EPYC).", "r²SCAN+rVV10 relaxation in VASP, 6 runs (99 to 100 atoms): 791 to 4,302 s each on 16 vCPUs (AMD EPYC, Intel Xeon).", "r²SCAN response to a field in VASP, 4 runs (99 to 100 atoms): 2,914 to 3,798 s each on 16 vCPUs (AMD EPYC).", "r²SCAN+rVV10 force constants in VASP, 4 runs (99 to 100 atoms): 870 to 976 s each on 16 vCPUs (AMD EPYC).", "r²SCAN+rVV10 elastic constants in VASP, 6 runs (99 to 100 atoms): 927 to 4,276 s each on 16 vCPUs (AMD EPYC, Intel Xeon).", "HSE06 levels in VASP, 4 runs (99 to 100 atoms): 320 to 393 s each on 16 vCPUs (AMD EPYC).", "r²SCAN optical spectrum in VASP, 4 runs (99 to 100 atoms): 644 to 1,413 s each on 16 vCPUs (AMD EPYC, Intel Xeon)."]}